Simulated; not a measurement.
{"formula": "CaGe2O5", "space_group": "Pbam", "property": "point defect", "of": {"defect": "Ca on Ge's site", "site": ["Ge", "4h", 0.1086, 0.6458, 0.5]}, "method": {"name": "r²SCAN supercell at one k-point, searched from several starting structures in PBEsol, corrected for its size, and set against HSE06's band edges", "program": "VASP 6.6.1, with our DFT code for the band edges and the permittivity, and pydefect 0.10.1 for the correction", "known_error": "This sort of defect wasn't checked systematically, but donors' levels deeper than 0.1 eV were 0.4 eV from measured ones on average, and anion vacancies' 0.6 eV, and localised holes were up to 0.8 eV too deep; formation energies were 0.5 eV off for Schottky and Frenkel pairs, nearly all in halides, and a like calculation of neutral oxygen vacancies was 0.8 eV off."}, "notes": ["This Ca has no valence electron left to give once the defect's charge is −2, so at 0 the further holes are on the host's atoms, some of which may have formed a new bond. Only the nearest neighbours are listed, so longer bonds may be left out. HSE06 often makes so wide a gap too narrow, by a few tenths of an eV or, in the widest, by over 2 eV, so levels may lie further from one edge or both than is given, and one just inside the true gap may be missed. The edges' error also passes into the formation energies of charged states, and of those with a shallow or localised carrier.", "The remaining notes are on the crystal's structure and ground state.", "The measured crystal that matches it was made under high pressure, and may be only metastable at normal pressure.", "The gap in r²SCAN is typically 20 to 30% too narrow, by our tests."], "caution": "Some of these results are doubtful; see the notes after them.", "structure": {"cell": {"a": 7.314, "b": 8.294, "c": 5.722}, "sites": [["Ca", "4g", 0.1352, 0.3337, 0], ["Ge", "4e", 0, 0, 0.2466], ["Ge", "4h", 0.1086, 0.6458, 0.5], ["O", "4f", 0, 0.5, 0.2918], ["O", "4g", 0.1573, 0.0552, 0], ["O", "4h", 0.1567, 0.0719, 0.5], ["O", "8i", 0.1057, 0.7926, 0.2602]], "relaxed_in": "r²SCAN", "starting_structure": "a measured one from the Crystallography Open Database"}, "values": {"host_band_gap_eV": 4.88, "stable_charges": [0, -1, -2], "further_charges_may_be_stable": true, "transition_levels": [{"charges": "0/-1", "above_valence_band_eV": null, "below_conduction_band_eV": null}, {"charges": "-1/-2", "above_valence_band_eV": 2.51, "below_conduction_band_eV": 2.37, "kind": "hole localised at the defect"}], "formation_energy_with_fermi_level_at_valence_band_top_eV": {"0": 5.85, "-1": 6.83, "-2": 9.34}, "formation_energy_with_fermi_level_in_mid_gap_eV": 4.39, "growth_for_these_energies": {"favours_the_defect": "most", "chemical_potentials_from_elements_at_0_K_eV": {"Ca": -5.98, "Ge": -3.4}, "in_equilibrium_with": ["O₂ gas at 1000 K and 1 bar", "solid CaGeO₃ from the Materials Project"]}, "opposite_growth": {"chemical_potentials_from_elements_at_0_K_eV": {"Ca": -4.64, "Ge": 0.0}, "in_equilibrium_with": ["elemental Ge", "solid GeO₂ from the Materials Project"], "adds_to_formation_energy_eV": 2.07}, "unpaired_electrons": {"0": 0, "-1": 1, "-2": 0}, "capture_of_a_carrier": {"charge_before": -1, "captures": "electron", "zero_phonon_line_eV": 2.37, "relaxation_energy_eV": 1.25, "mean_phonon_energy_meV": 66, "huang_rhys_factor": 18.9, "classical_barrier_to_nonradiative_capture_eV": 0.25, "emission_peak_if_radiative_eV": 1.12, "emission_width_at_300_K_eV": 0.73}}, "ground_state": {"method": "r²SCAN", "program": "our DFT code", "energy_above_hull_meV_per_atom": 0, "magnetic_order": "none"}, "notes_on_the_results": {"notes": ["Charges from +4 to −2 were calculated, in a supercell of 128 atoms whose images lie 11.4 Å apart. There, at one mean-value k-point, away from Γ, VASP relaxed 25 defect structures with PBEsol, and then, with r²SCAN, the best at each charge that the defect held. A relaxation stops, often at its first step in the second functional, once it is predicted to gain under 4 meV more in the first or 8 meV in the second, and that gain is counted. One that runs out of steps may have up to 50 meV left. The size correction (after Kumagai and Oba) uses a static permittivity of 9.2 to 10.8 by axis. Of two sites it is on the one that is lowest at a charge of −2, by 0.02 eV in PBEsol. Its other charges were started only there, and on another site its levels may differ.", "Aligned by the mean electrostatic potential, HSE06's valence-band top lies 0.79 eV below r²SCAN's, and its conduction-band bottom 0.33 eV above r²SCAN's, whose gap is 3.76 eV with the supercell's settings. Unless it is said below, a deep level stays put while those edges move, so its depth changes by that edge's shift.", "The level (0/−1) isn't settled, since if the localised hole comes out too deep, it comes out too near the valence band. The crossing (0/−2) doesn't depend on that, and lies 1.75 eV above the valence-band top. At the level (−1/−2) the hole is localised on a pair of O that were 2.48 Å apart. Its energy is taken from the orbital that it empties, in the distorted cell with that orbital filled, since r²SCAN would spread it out, and moves with the valence-band top from r²SCAN to HSE06.", "At a charge of −2, it has 5 O at 2.11 to 2.19 Å, where Ge had 5 O at 1.82 to 1.87 Å. At a charge of 0, it has 6 O at 2.12 to 2.46 Å, where Ge had 5 O at 1.82 to 1.87 Å, and lies 0.4 Å off the site, and one O atom has moved 2.1 Å off its site. At a charge of −1 the defect has the localised hole. It is shared by two O, which close from 2.48 to 2.24 Å and hold 55% and 30% of its orbital.", "At a charge of −1 the defect can capture an electron from the conduction-band bottom, which frees 2.37 eV. The atoms then move, by 2.5 amu^½ Å in mass-weighted distance, and give 1.25 eV to phonons, so the emission peaks at 1.12 eV. Of that relaxation, 0.29 eV is the correction for the cell's size, mostly for the ions' polarisation beyond it. The motion and its forces are only those within the cell. By the forces that set off that motion, the phonons' mean energy is 66 meV, and so the Huang–Rhys factor is 19. That makes the band 0.68 eV wide at half its height in the cold, and 0.73 eV at 300 K. The two states' parabolas cross 0.25 eV up, which is the classical barrier to capture without light. Any error in HSE06's gap passes into these energies. Stiff modes rule the phonons' mean energy, so the Huang–Rhys factor is a lower bound. In our tests in GaN, this method's emission peaks were 0.15 to 0.9 eV too low.", "At a charge of +1, r²SCAN's own state would be stable. It is left out, since this method can't put a further hole's energy on the same footing as the trapped first one's, so the defect may well turn positive.", "These further numbers aren't settled. States at a charge of +4, +3 and +1 aren't counted, since this method can't put a further, loosely held hole on the same footing as the trapped first one. If they are counted, then by r²SCAN's own states, at +4, +3, +2, +1, 0, −1 and −2, without the trapped one, (+4/+3) lies 0.13 eV above the valence-band top, (+3/+1) lies 0.71 eV above the valence-band top and (+1/−1) lies 1.32 eV above the valence-band top.", "By this method a hole also traps itself in the perfect crystal, by 0.86 eV, so no more than the rest of its depth binds it to the defect.", "These numbers aren't settled, and are only for information. Counted from the valence-band top, the runs put the level (0/−1) at 0.98 eV.", "O₂ is taken as no richer than at 1000 K and 1 bar, and all else is at 0 K. With the Fermi level less than 0.21 eV below the conduction-band bottom its energy is below zero, so it would form until it had pushed the Fermi level back."]}, "run_times": {"this_property": ["Our DFT code, r²SCAN single point (32 atoms, 24 k-points): 15 s on 4 vCPUs (AMD EPYC).", "Our DFT code, HSE06 single point with band energies (32 atoms, 16 k-points, bands at 1 k-point): 75 s on 16 vCPUs (AMD EPYC).", "Our DFT code, r²SCAN single point with band energies (32 atoms, 60 k-points, bands at 4 k-points): 20 s on 4 vCPUs (AMD EPYC).", "Our DFT code, r²SCAN DFPT Γ-point phonons, permittivity and Born charges with their ground state (32 atoms, 24 k-points, further k-points of its own for the field's response): 90 s on 16 vCPUs (AMD EPYC).", "pydefect, finite-size charge corrections, 36 runs: 2 to 10 s each on 4 vCPUs, summing to 1.8 min.", "Its runs, timed or not, include those on the perfect crystal, and any on an element, but not those behind its hull of competing phases."]}}